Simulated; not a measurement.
{"formula": "C3H3InO6", "space_group": "P6_3", "property": "point defect", "of": {"defect": "Zr on In's site"}, "method": {"name": "r²SCAN+rVV10 supercell at one k-point, searched from several starting structures in PBEsol, corrected for its size, and set against HSE06's band edges", "program": "VASP 6.6.1, with our DFT code for the band edges and the permittivity, and pydefect 0.10.1 for the correction"}, "notes": ["Charges from +1 to −3 were calculated, in a supercell of 156 atoms whose images lie 12.5 Å apart. There, at one mean-value k-point, away from Γ, VASP relaxed 21 defect structures with PBEsol, and then, with r²SCAN+rVV10, the best at each charge that the defect held. A relaxation stops, often at its first step in the second functional, once it is predicted to gain under 4 meV more in the first or 8 meV in the second, and that gain is counted. One that runs out of steps may have up to 50 meV left. The size correction (after Kumagai and Oba) uses a static permittivity of 4.6 to 5.0 by axis.", "Only the nearest neighbours are listed, so longer bonds may be left out.", "The remaining notes are on the crystal's structure and ground state.", "The gap in r²SCAN+rVV10 is typically 20 to 30% too narrow, by our tests."], "caution": "Some of these results are doubtful; see the notes after them.", "structure": {"cell": {"a": 12.521, "c": 6.734}, "sites": [["In", "6c", 0.0199, 0.3458, 0], ["H", "6c", -0.0148, 0.1419, 0.6744], ["H", "6c", 0.2039, 0.6971, 0.788], ["H", "6c", 0.2197, 0.5382, 0.268], ["C", "6c", 0.0802, 0.2182, 0.6601], ["C", "6c", 0.1251, 0.6066, 0.8239], ["C", "6c", 0.2243, 0.7639, 0.2827], ["O", "6c", 0.0196, 0.5775, 0.7601], ["O", "6c", 0.0477, 0.8485, 0.5531], ["O", "6c", 0.1124, 0.3187, 0.7478], ["O", "6c", 0.1469, 0.5374, 0.9313], ["O", "6c", 0.1555, 0.6815, 0.4043], ["O", "6c", 0.1736, 0.3647, 0.1812]], "relaxed_in": "r²SCAN+rVV10", "starting_structure": "a measured one from the Crystallography Open Database"}, "values": {"stable_charges": null, "transition_levels": null, "formation_energy_with_fermi_level_at_valence_band_top_eV": null, "formation_energy_with_fermi_level_in_mid_gap_eV": null}, "ground_state": {"method": "r²SCAN+rVV10", "program": "our DFT code", "energy_above_hull_meV_per_atom": 130, "magnetic_order": "none"}, "notes_on_the_results": {"notes": ["The band edges are HSE06's, by our DFT code, 6.8 eV apart. Aligned by the mean electrostatic potential, HSE06's valence-band top lies 0.78 eV below r²SCAN+rVV10's, and its conduction-band bottom 0.57 eV above r²SCAN+rVV10's, whose gap is 5.46 eV with the supercell's settings. Unless it is said below, a deep level stays put while those edges move, so its depth changes by that edge's shift.", "The defect's levels aren't settled, since at a charge of −3 the whole cell rearranged.", "The study goes on without counting those runs of the defect, so none of the numbers below is settled. That leaves no calculated state at a charge of −3, though one there may be stable. It may lie far lower, so any formation energy below may be far too high, and any charge beyond those that were calculated is a guess. As the Fermi level rises through the gap, the defect's charge goes from +1 to −1, then −2. (+1/−1) lies 4.35 eV above the valence-band top and 2.46 eV below the conduction-band bottom. It takes more than one electron at once (negative U), and there the charge 0 lies 0.11 eV higher. (−1/−2) lies 6.10 eV above the valence-band top and 0.70 eV below the conduction-band bottom.", "At a charge of +1, it has 6 O at 2.07 to 2.10 Å, where In had 6 O at 2.15 to 2.19 Å. At a charge of −1, it has 6 O at 1.89 to 2.23 Å, where In had 6 O at 2.15 to 2.19 Å, and one C atom has moved 1.2 Å towards the defect's site. At a charge of −2, with one unpaired electron and 63% of the atoms' spin on one Zr and one C, it has 6 O at 1.93 to 2.26 Å, where In had 6 O at 2.15 to 2.19 Å, and one C atom has moved 1.2 Å towards the defect's site.", "Formation energy, not settled: 1.57 eV with the Fermi level in mid-gap (−1.83 eV at the valence-band top and −0.64 eV at the conduction-band bottom), with chemical potentials, counted from the elements at 0 K, of −7.25 eV for Zr and −1.72 eV for In, in equilibrium with elemental C, solid CO₂ from the Materials Project, solid In(OH)₃ from the Materials Project, solid ZrO₂ from the Materials Project and solid InO(OH) from the Materials Project. By these energies the crystal can't form from H₂ and O₂ at 1000 K and 1 bar (−0.71 eV for H and −1.10 eV for O), so, of the growths that its competing phases allow, the one that needs the least of those gases is taken, whether or not it is the best. Where the energy is below zero, the defect would form until it had moved the Fermi level. These energies put the crystal 130 meV per atom above its competing phases of other formulas, so it is taken as level with them, which narrows the chemical potentials' range or fixes them.", "At a charge of −1 the defect can capture a hole from the valence-band top, which frees 4.23 eV. Its luminescence isn't settled, since its levels aren't, so these numbers are only for information. The atoms then move, by 12.0 amu^½ Å in mass-weighted distance, and give 2.04 eV to phonons, so the emission peaks at 2.20 eV. Of that relaxation, 0.26 eV is the correction for the cell's size, mostly for the ions' polarisation beyond it. The motion and its forces are only those within the cell. By the forces that set off that motion, the phonons' mean energy is 73 meV, and so the Huang–Rhys factor is 28. That makes the band 0.91 eV wide at half its height in the cold, and 0.96 eV at 300 K. The two states' parabolas cross 0.59 eV up, which is the classical barrier to capture without light. Any error in HSE06's gap passes into these energies. This capture is at the level (0/−1), 4.23 eV above the valence-band top and 2.57 eV below the conduction-band bottom. That isn't among the levels above, since the state at a charge of 0 misses being stable by 0.11 eV where it comes nearest. In that state, with one unpaired electron and 54% of the atoms' spin on one Zr, it has 6 O at 2.13 to 2.16 Å, where In had 6 O at 2.15 to 2.19 Å.", "At a charge of −3 at least one starting structure didn't settle, or rearranged the whole cell, and is left out. Where Zr has a partly filled d or f shell, its levels are less sure, since r²SCAN misplaces such a shell.", "These further numbers aren't settled. A state at a charge of −3 isn't counted, since the whole cell rearranged. If it is counted, then by r²SCAN+rVV10's own states, at +1, 0, −1, −2 and −3, (−1/−3) lies 1.00 eV below the conduction-band bottom."], "on_the_method": {"known_error": "Twenty donors' levels were 0.15 eV from measured ones on average, but the seven deeper than 0.1 eV were 0.4 off and the worst 1.4; formation energies were 0.5 eV off for Schottky and Frenkel pairs, nearly all in halides, and a like calculation of neutral oxygen vacancies was 0.8 eV off."}}, "run_times": {"this_property": ["Our DFT code, r²SCAN single point, 2 runs (78 atoms): 17 s (16 k-points) and 25 s (54 k-points) on 16 vCPUs.", "Our DFT code, r²SCAN single point with band energies, 3 runs (78 atoms): from 13 s (16 k-points, bands at 3 k-points) to 29 s (16 k-points, bands at 28 k-points) on 16 vCPUs (AMD EPYC), summing to 61 s.", "Our DFT code, HSE06 single point (78 atoms, 12 k-points): 3.9 min on 32 vCPUs (Intel Xeon).", "Our DFT code, r²SCAN DFPT Γ-point phonons, permittivity and Born charges with their ground state (78 atoms, 16 k-points, further k-points of its own for the field's response): 7.1 min on 16 vCPUs (AMD EPYC).", "pydefect, finite-size charge corrections, 28 runs: 2 to 4 s each on 4 vCPUs, summing to 78 s.", "Its runs, timed or not, include those on the perfect crystal, and any on an element, but not those behind its hull of competing phases."]}}